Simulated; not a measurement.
{"formula": "HgGaSCl", "space_group": "P3m1", "property": "electric field gradients and quadrupole couplings", "method": {"name": "r²SCAN+rVV10", "program": "dft", "known_error": "These runs use's own PAW data, which differ from the ground state's."}, "notes": ["The gradients are for atoms at rest. Vzz is the tensor's principal value of largest size. A coupling is the size of eQVzz/h, for the isotope's tabulated quadrupole moment Q (Stone, IAEA, INDC(NDS)-0833, 2021).", "Spin–orbit coupling is left out, which can move the gradients at and beside Hg. In our tests it moved some heavy elements' by next to nothing, and Bi's in Bi₂Se₃ by over half.", "We haven't compared a gradient at Hg with measurement, so the known error doesn't cover it.", "The remaining notes are on the crystal's structure and ground state.", "Without spin–orbit coupling, a narrow gap in r²SCAN+rVV10 of a compound of Sb, Te, Hg or Tl can be too wide as well as too narrow."], "caution": "The crystal's structure or ground state is in some doubt; see the notes after the results.", "structure": {"cell": {"a": 3.598, "c": 9.105}, "sites": [["Hg", "1a", 0, 0, 0], ["Ga", "1b", "1/3", "2/3", 0.4478], ["S", "1c", "2/3", "1/3", 0.3368], ["Cl", "1b", "1/3", "2/3", 0.681]], "relaxed_in": "r²SCAN+rVV10", "starting_structure": "a calculated one from the Alexandria database"}, "values": {"sites": {"Hg": {"Vzz_1e21_V_per_m2": 4.85, "asymmetry": 0.0, "Vzz_axis": "along c", "isotope": "201Hg", "quadrupole_coupling_size_MHz": 45.4, "highest_NQR_line_MHz": 22.7}, "Ga": {"Vzz_1e21_V_per_m2": -5.31, "asymmetry": 0.0, "isotope": "69Ga", "quadrupole_coupling_size_MHz": 22.0, "highest_NQR_line_MHz": 11.0}, "S": {"Vzz_1e21_V_per_m2": -7.32, "asymmetry": 0.0, "isotope": "33S", "quadrupole_coupling_size_MHz": 12.3, "highest_NQR_line_MHz": 6.14}, "Cl": {"Vzz_1e21_V_per_m2": 21.7, "asymmetry": 0.0, "isotope": "35Cl", "quadrupole_coupling_size_MHz": 42.8, "highest_NQR_line_MHz": 21.4}}}, "ground_state": {"method": "r²SCAN+rVV10", "program": "dft", "energy_above_hull_meV_per_atom": 57, "magnetic_order": "none"}, "notes_on_the_results": {"notes": ["The remaining notes are on the crystal's structure and ground state.", "The crystal's relaxation moved far from the starting structure.", "The crystal's relaxation began in space group Cm with 4 atoms in the primitive cell, and ended within 0.03 Å of the higher symmetry of space group P3m1."]}, "run_times": {"this_property": ["r²SCAN+rVV10 single point with electric field gradients (4 atoms, 336 k-points): 50 s on 4 vCPUs (Intel Xeon)."]}}